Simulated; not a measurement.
{"formula": "LaMo6Se4S4", "space_group": "P1", "property": "electric field gradients and quadrupole couplings", "method": {"name": "r²SCAN", "program": "dft", "known_error": "In our tests on 74 crystals, 83 quadrupole couplings of various elements lay typically 10% from the measured ones, and within 25% four times in five, though small ones can be far off."}, "notes": ["The gradients are for atoms at rest. Vzz is the tensor's principal value of largest size. A coupling is the size of eQVzz/h, for the isotope's tabulated quadrupole moment Q (Stone, IAEA, INDC(NDS)-0833, 2021). A site's number counts its element's sites in the structure's order."], "caution": "Some of these results are doubtful; see the notes after them.", "structure": {"cell": {"a": 6.68, "b": 6.694, "c": 6.743, "alpha": 90.34, "beta": 90.87, "gamma": 90.66}, "sites": [["La", "1a", 0, 0, 0], ["Mo", "1a", 0.2465, 0.5389, 0.577], ["Mo", "1a", 0.426, 0.2179, 0.441], ["Mo", "1a", 0.4502, 0.5598, 0.2389], ["Mo", "1a", 0.5684, 0.4029, 0.7585], ["Mo", "1a", 0.594, 0.7501, 0.5556], ["Mo", "1a", 0.7749, 0.4232, 0.4207], ["Se", "1a", 0.2551, 0.86, 0.3725], ["Se", "1a", 0.3908, 0.7375, 0.8774], ["Se", "1a", 0.6268, 0.2282, 0.1187], ["Se", "1a", 0.8938, 0.6112, 0.7531], ["S", "1a", 0.1351, 0.3591, 0.2638], ["S", "1a", 0.2513, 0.2265, 0.7492], ["S", "1a", 0.7443, 0.114, 0.6189], ["S", "1a", 0.7688, 0.7362, 0.2478]], "relaxed_in": "r²SCAN", "starting_structure": "a calculated one from the Materials Project"}, "values": {"sites": {"La": {"Vzz_1e21_V_per_m2": -12.0, "asymmetry": 0.15, "Vzz_axis": "towards a neighbouring S", "isotope": "139La", "quadrupole_coupling_size_MHz": 59.7, "highest_NQR_line_MHz": 12.8}, "Mo1": {"Vzz_1e21_V_per_m2": 3.37, "asymmetry": 0.81, "isotope": "95Mo", "quadrupole_coupling_size_MHz": 1.79, "highest_NQR_line_MHz": 0.489}, "Mo2": {"Vzz_1e21_V_per_m2": -2.79, "asymmetry": 0.92, "isotope": "95Mo", "quadrupole_coupling_size_MHz": 1.49, "highest_NQR_line_MHz": 0.398}, "Mo3": {"Vzz_1e21_V_per_m2": -4.55, "asymmetry": 0.6, "isotope": "95Mo", "quadrupole_coupling_size_MHz": 2.42, "highest_NQR_line_MHz": 0.684}, "Mo4": {"Vzz_1e21_V_per_m2": -3.63, "asymmetry": 0.65, "isotope": "95Mo", "quadrupole_coupling_size_MHz": 1.93, "highest_NQR_line_MHz": 0.541}, "Mo5": {"Vzz_1e21_V_per_m2": 4.65, "asymmetry": 0.93, "isotope": "95Mo", "quadrupole_coupling_size_MHz": 2.47, "highest_NQR_line_MHz": 0.661}, "Mo6": {"Vzz_1e21_V_per_m2": -5.37, "asymmetry": 0.81, "isotope": "95Mo", "quadrupole_coupling_size_MHz": 2.86, "highest_NQR_line_MHz": 0.779}, "Se1": {"Vzz_1e21_V_per_m2": -8.38, "asymmetry": 0.32}, "Se2": {"Vzz_1e21_V_per_m2": -8.11, "asymmetry": 0.47}, "Se3": {"Vzz_1e21_V_per_m2": -8.1, "asymmetry": 0.66}, "Se4": {"Vzz_1e21_V_per_m2": -8.33, "asymmetry": 0.38}, "S1": {"Vzz_1e21_V_per_m2": -3.65, "asymmetry": 0.62, "isotope": "33S", "quadrupole_coupling_size_MHz": 6.12, "highest_NQR_line_MHz": 3.25}, "S2": {"Vzz_1e21_V_per_m2": 0.88, "asymmetry": 0.65, "isotope": "33S", "quadrupole_coupling_size_MHz": 1.48, "highest_NQR_line_MHz": 0.79}, "S3": {"Vzz_1e21_V_per_m2": -3.27, "asymmetry": 0.6, "isotope": "33S", "quadrupole_coupling_size_MHz": 5.49, "highest_NQR_line_MHz": 2.91}, "S4": {"Vzz_1e21_V_per_m2": 0.79, "asymmetry": 0.93, "isotope": "33S", "quadrupole_coupling_size_MHz": 1.33, "highest_NQR_line_MHz": 0.754}}}, "ground_state": {"method": "r²SCAN", "program": "dft", "energy_above_hull_meV_per_atom": 6, "magnetic_order": "none"}, "notes_on_the_results": {"notes": ["At Mo1, Mo2, Mo3, Mo4, Mo5, Mo6, Se1, Se2, Se3, Se4, S1, S2, S3 and S4, a coarser mesh of k-points may change the gradient by up to a quarter, or by 0.04 × 10²¹ V/m² where it is small.", "Where the asymmetry is near 1, Vzz's sign and axis say little.", "The remaining notes are on the crystal's structure and ground state.", "The ground state's Fermi level lies about 0.2 eV below a gap of about 1.0 eV, with 1 hole between them for every 15 atoms."]}, "run_times": {"this_property": ["r²SCAN single point with electric field gradients, 2 runs (15 atoms): 44 s (320 k-points) and 93 s (640 k-points) on 16 vCPUs (AMD EPYC)."]}}